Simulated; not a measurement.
{"formula": "LaMg2In", "space_group": "P4/mmm", "property": "orbital make-up of the electronic states", "method": {"name": "r²SCAN, with Löwdin's projections of the states", "program": "our DFT code", "known_error": "In our tests on 61 crystals, our DFT code and VASP agreed within 0.05 eV on a centre and 1 point on a share nine times in ten, but another choice of orbitals often changes a share by 10 to 60% of itself, and typically moves a centre by 0.1 eV, or by 0.3 for an early metal's d and 0.7 for a metal's p."}, "notes": ["Our DFT code projects the states on free atoms' orbitals, made orthogonal by Löwdin's method, and our own script averages over energy, so counts and shares are approximate.", "A shell's centre is the mean energy of the middle 80% of its filled states, over all its element's atoms, and its marks are the means around their 10% and 90% points. Its count includes its share of the bonds, so a formally empty shell has one too.", "Energies are from the Fermi level, and states are counted down to −12 eV, or −17 for La 5d, In 5s and In 5p. A shell may have gaps between its marks, so its centre is a mean and needn't be a level. Weight in a distant band can pull a mark far out, and the centre too.", "Densities of states are of both spins, and are converged to about 5%, except beside narrow peaks and in dips. Those at the Fermi level are averaged over about 0.1 eV, so beside a steep edge they take in its tail.", "The rest of the states lies in shells that aren't named, such as most elements' outer s, or in no orbital, as between the atoms. Most metals' empty p shells aren't projected on, so their neighbours' counts and shares take in part of that weight.", "The d shell of La is wide enough to take in part of the neighbours' states, so its weight in the filled states and at the Fermi level can be too high.", "The f shell of La is empty in the free atom, so its count is mixed in from other states, and its weight in the filled states and at the Fermi level depends much on the projection.", "These states are calculated without spin–orbit coupling, which would split In 5p."], "values": {"filled_shells": {"La 5d": {"electrons_per_atom": 2.9, "centre_eV": -1.24, "lower_mark_eV": -3.9, "upper_mark_eV": -0.2}, "La 4f": {"electrons_per_atom": 0.1, "centre_eV": -0.83, "lower_mark_eV": -2.8, "upper_mark_eV": -0.1}, "In 5s": {"electrons_per_atom": 1.4, "centre_eV": -5.05, "lower_mark_eV": -6.1, "upper_mark_eV": -2.6}, "In 5p": {"electrons_per_atom": 2.8, "centre_eV": -1.48, "lower_mark_eV": -3.9, "upper_mark_eV": -0.3}}, "states_at_the_fermi_level_per_eV_per_atom": 0.6, "mean_states_per_eV_per_atom_in_ranges_from_the_fermi_level": {"−1.5 to 0 eV": 0.75, "−0.3 to 0 eV": 0.73, "0 to 0.3 eV": 0.55, "0 to 1.5 eV": 0.47}, "shares_at_the_fermi_level_percent": {"La 5d": 48, "In 5p": 25, "La 4f": 3, "the rest": 23}, "states_at_the_fermi_level_per_eV_per_atom_of_its_element": {"La 5d": 1.16, "La 4f": 0.068, "In 5s": 0.008, "In 5p": 0.6}}, "structure": {"cell": {"a": 4.706, "c": 4.943}, "sites": [["La", "1a", 0, 0, 0], ["Mg", "2e", 0, 0.5, 0.5], ["In", "1c", 0.5, 0.5, 0]], "relaxed_in": "r²SCAN", "starting_structure": "a calculated one from the Alexandria database"}, "ground_state": {"method": "r²SCAN", "program": "our DFT code", "energy_above_hull_meV_per_atom": 104, "magnetic_order": "none"}, "notes_on_the_results": {"notes": ["Within 1.5 eV of the Fermi level the density of states, per eV and atom and averaged over about 0.1 eV, is highest (1.12) at −0.50 eV. It stays above half of that from −0.93 to +0.13 eV. Within 1.5 eV of the Fermi level it is lowest (0.39) at the lower end of that range."]}, "run_times": {"this_property": ["Our DFT code, r²SCAN single point with density of states (4 atoms, 448 k-points, 2,548-point k-mesh for the density of states): 49 s on 4 vCPUs (Intel Xeon)."]}}